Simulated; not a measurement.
{"formula": "MgGa2O4", "space_group": "P4_122", "property": "point defect", "of": {"defect": "Zn on Ga's site", "site": ["Ga", "4c", 0.2533, 0.2533, 0.375]}, "method": {"name": "HSE06 supercell at one k-point, with the atoms held where r²SCAN left them after a search in PBEsol, and corrected for its size", "program": "VASP 6.6.1, with our DFT code for the band gap and the permittivities, and pydefect 0.10.1 for the correction", "known_error": "Only two deep acceptors' levels were checked, which were 0.06 and 0.13 eV deeper than measured; it binds localised holes less deeply than our study in r²SCAN, by up to 2 eV in the widest gaps."}, "notes": ["Charges from +1 to −1 were calculated, in a supercell of 112 atoms whose images lie 11.7 Å apart. There, at one mean-value k-point, away from Γ, VASP relaxed nine defect structures with PBEsol, and then, with r²SCAN, the best at each charge that the defect held. A relaxation stops, often at its first step in the second functional, once it is predicted to gain under 4 meV more in the first or 8 meV in the second, and that gain is counted. One that runs out of steps may have up to 50 meV left. The size correction (after Kumagai and Oba) uses a static permittivity of 9.5 to 9.6 by axis. Of two sites it is on the one that is lowest at a charge of −1, by 0.36 eV in PBEsol. Its other charges were started only there, and on another site its levels may differ.", "Only the nearest neighbours are listed, so longer bonds may be left out.", "The remaining notes are on the crystal's structure and ground state.", "The gap in r²SCAN is typically 20 to 30% too narrow, by our tests."], "caution": "Some of these results are doubtful; see the notes after them.", "values": {"host_band_gap_eV": 4.76, "stable_charges": [0, -1], "further_charges_may_be_stable": true, "transition_levels": [{"charges": "0/-1", "above_valence_band_eV": 0.8, "below_conduction_band_eV": 3.95}]}, "structure": {"cell": {"a": 5.849, "c": 8.264}, "sites": [["Mg", "4a", 0, 0.2448, 0], ["Ga", "4b", 0.5, 0.2427, 0], ["Ga", "4c", 0.2533, 0.2533, 0.375], ["O", "8d", 0.0106, 0.2579, 0.751], ["O", "8d", 0.258, 0.4865, 0.9899]], "relaxed_in": "r²SCAN", "starting_structure": "a calculated one from the Open Quantum Materials Database"}, "ground_state": {"method": "r²SCAN", "program": "our DFT code", "energy_above_hull_meV_per_atom": 0, "magnetic_order": "none"}, "notes_on_the_results": {"notes": ["VASP then ran HSE06 on three of the defect's structures and on the perfect cell, with the atoms held. Those are the states that were stable in r²SCAN or might become so, and the hybrid hasn't tested any other charge. The valence-band top is the perfect cell's highest level, moved by r²SCAN's step from its k-point to the true top, and the gap of 4.8 eV is HSE06's by our DFT code.", "As the Fermi level rises through the gap, the defect's charge goes from 0 to −1. (0/−1) lies 0.80 eV above the valence-band top and 3.95 eV below the conduction-band bottom. No positive state was found to be stable in the gap (but no starting structure put a second hole into the first one's distortion).", "Counting from the valence-band top, the study from r²SCAN's energies, in the same gap, has (0/−1) at 1.46 eV. That study's energy at a charge of 0 isn't plain r²SCAN's, whose self-interaction tends to spread a carrier. The trapped hole's energy is taken from its orbital, as calculated in the same structure without that carrier.", "At a charge of −1, it has 4 O at 1.95 to 1.99 Å, where Ga had 4 O at 1.86 to 1.89 Å. At a charge of 0, with one unpaired electron and 67% of the atoms' spin on one O, it has 4 O at 1.90 to 1.98 Å, where Ga had 4 O at 1.86 to 1.89 Å.", "With self-interaction taken out, the study in r²SCAN traps a hole 1.46 eV from the valence-band top, at a charge of 0. Methods can differ by half an eV or more on such a carrier, even on one structure.", "HSE06 often makes so wide a gap too narrow, by a few tenths of an eV or, in the widest, by over 2 eV, so levels may lie further from one edge or both than is given, and one just inside the true gap may be missed."]}, "run_times": {"this_property": ["Our DFT code, r²SCAN single point (28 atoms, 36 k-points): 18 s on 4 vCPUs (AMD EPYC).", "Our DFT code, HSE06 single point (28 atoms, 32 k-points): 75 s on 16 vCPUs (AMD EPYC).", "Our DFT code, r²SCAN single point with band energies (28 atoms, 64 k-points, bands at 4 k-points): 19 s on 4 vCPUs (Intel Xeon).", "Our DFT code, r²SCAN DFPT Γ-point phonons, permittivity and Born charges with their ground state (28 atoms, 36 k-points, further k-points of its own for the field's response): 76 s on 16 vCPUs (AMD EPYC).", "pydefect, finite-size charge corrections, 17 runs: 2 to 3 s each on 4 vCPUs (AMD EPYC), summing to 43 s.", "Its runs, timed or not, include those on the perfect crystal, and the semilocal search for the defect's structures."]}}